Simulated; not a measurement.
{"formula": "YAu2Te3", "space_group": "C2/m", "property": "electric field gradients and quadrupole couplings", "method": {"name": "r²SCAN+rVV10", "program": "dft", "known_error": "These runs use's own PAW data, which differ from the ground state's."}, "notes": ["The gradients are for atoms at rest. Vzz is the tensor's principal value of largest size. A coupling is the size of eQVzz/h, for the isotope's tabulated quadrupole moment Q (Stone, IAEA, INDC(NDS)-0833, 2021). A site's number counts its element's sites in the structure's order.", "Spin–orbit coupling is left out, which can move the gradients at and beside Au and Te. In our tests it moved some heavy elements' by next to nothing, and Bi's in Bi₂Se₃ by over half."], "caution": "Some of these results are doubtful; see the notes after them.", "values": {"sites": {"Y": {"Vzz_1e21_V_per_m2": -2.55, "asymmetry": 0.31}, "Au1": {"Vzz_1e21_V_per_m2": -19.5, "asymmetry": 0.29, "Vzz_axis": "at 22° to its shortest bond (to Te)", "isotope": "197Au", "quadrupole_coupling_size_MHz": 258, "highest_NQR_line_MHz": 131}, "Au2": {"Vzz_1e21_V_per_m2": -6.69, "asymmetry": 0.37, "Vzz_axis": "along c", "isotope": "197Au", "quadrupole_coupling_size_MHz": 88.5, "highest_NQR_line_MHz": 45.2}, "Te1": {"Vzz_1e21_V_per_m2": -30.9, "asymmetry": 0.83}, "Te2": {"Vzz_1e21_V_per_m2": -24.7, "asymmetry": 0.77}, "Te3": {"Vzz_1e21_V_per_m2": 35.4, "asymmetry": 0.53}}}, "structure": {"cell": {"a": 21.778, "b": 4.166, "c": 7.618, "beta": 97.51}, "sites": [["Y", "4i", 0.1493, 0, 0.0419], ["Au", "4i", 0.2036, 0, 0.4416], ["Au", "4i", 0.4505, 0, 0.8537], ["Te", "4i", 0.0802, 0, 0.3754], ["Te", "4i", 0.2519, 0, 0.7914], ["Te", "4i", 0.4195, 0, 0.1954]], "relaxed_in": "r²SCAN+rVV10", "starting_structure": "a calculated one from the Alexandria database"}, "ground_state": {"method": "r²SCAN+rVV10", "program": "dft", "energy_above_hull_meV_per_atom": 95, "magnetic_order": "none"}, "notes_on_the_results": {"notes": ["By Löwdin's projections in the DFT code, Au1's d orbitals hold 9.75 electrons, and dxy + dx²−y² − (dxz + dyz)/2 − dz² is +0.04, with z along the axis of Vzz; Au2's d orbitals hold 9.67 electrons, and dxy + dx²−y² − (dxz + dyz)/2 − dz² is +0.04, with z along the axis of Vzz. These counts move charge from anions to cations, so they compare only between sites with like neighbours, and to about 0.03 electron. A positive imbalance makes Vzz more positive, but uneven p orbitals, which aren't counted, often outweigh it.", "The gradient at Au1 and Au2 is less sure than the known error says. Those of linear gold(I) were 11 to 38% too small, and those of square-planar gold(III) up to 1.9 mm/s off, most of all where the measured one is near zero.", "At Y, Te1, Te2 and Te3, a coarser mesh of k-points may change the gradient by up to a quarter, or by 0.04 × 10²¹ V/m² where it is small.", "Where the asymmetry is near 1, Vzz's sign and axis say little."]}, "run_times": {"this_property": ["r²SCAN+rVV10 single point with electric field gradients (12 atoms, 630 k-points): 1.9 min on 16 vCPUs (Intel Xeon).", "r²SCAN+rVV10 single point with electric field gradients on a coarser k-mesh as a check (12 atoms, 288 k-points): 61 s on 4 vCPUs (Intel Xeon).", "r²SCAN+rVV10 single point (12 atoms, 288 k-points): 25 s on 16 vCPUs (AMD EPYC).", "Together these used 41 vCPU-minutes."]}}